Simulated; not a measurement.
{"formula": "C4H10CuN12", "space_group": "P2_1/c", "property": "relaxed structure and formation energy", "method": {"name": "r²SCAN+rVV10", "program": "dft", "known_error": "On molecular and organic crystals with hydrogen in our tests, none with a Hubbard U, it put 14 formation energies 0.1 eV per atom below their measured enthalpies, and made volumes 5% too small, on average. Its competing phases and elements may have used any of our builds. Put on one zero, their energies agreed within 0.13 meV per atom in nine of ten, but about one magnetic run in fifty ended in another state."}, "notes": ["The hull is built from a list of measured and predicted phases of these elements, in the same method. Most of those were relaxed by a learned potential and then loosely by DFT, which in a few left the potential's cell as it was.", "In our tests the cohesive energies of 22 transition metals missed by 0.4 eV per atom on average, and a compound carries its elements' errors in proportion.", "The formation energy leaves out zero-point energy, which matters with so much hydrogen, and in our tests those of compounds rich in N–H bonds lay 0.06 to 0.19 eV per atom below their measured enthalpies.", "The cohesive energy is relative to free atoms, and not to free molecules.", "An organic compound can lie far above the hull and still keep, since its bonds change only over high barriers.", "The groups are judged by their atoms' distances, and leave out bonds to metals.", "A label such as C1 counts that element's sites, in the structure's order.", "The formation energy is relative to fcc Cu, graphite, N₂ molecules and H₂ molecules.", "Our list of phases has no other structure of this formula, so none was compared.", "Without a U, the gap in r²SCAN+rVV10 of a compound with moments on an open d shell can be several times too narrow.", "r²SCAN+rVV10 can choose the wrong magnetic order, or give one to a crystal that really has none."], "caution": "Some of these results are doubtful; see the notes after them.", "values": {"formation_energy_eV_per_atom": 0.087, "energy_above_hull_meV_per_atom": 300, "cohesive_energy_eV_per_atom": 4.2, "band_gap_eV": 1.58, "gap_is_direct": false, "least_direct_gap_eV": 1.92, "density_g_per_cm3": 2.1, "volume_Å3_per_atom": 8.49, "magnetic_order": "ferromagnetic", "kind_of_order_is_decided_in_this_method": false, "net_moment_μB_per_formula_unit": 1.0, "covalent_groups_of_non_metals_per_formula_unit": {"C2H5N6": 2}, "dimensions_of_bonding": 0, "is_polar": false, "nearest_neighbours_Å": {"N–H": 1.03, "C–H": 1.09, "N–N": 1.3, "C–N": 1.33, "Cu–N": 1.93}, "neighbours": {"Cu": "6 N (2 at 1.93, 2 at 2.05 and 2 at 2.67 Å) [2 more N at 2.91 Å]", "C1": "3 N (1 at 1.33, 1 at 1.34 and 1 at 1.37 Å)", "C2": "3 H at 1.09 Å and 1 N at 1.46 Å", "N1": "1 C at 1.33 Å, 1 N at 1.36 Å (C–N–N 104°) and 1 Cu at 2.67 Å", "N2": "1 C at 1.34 Å, 1 N at 1.35 Å (C–N–N 106°) and 1 Cu at 1.93 Å", "N3": "2 C at 1.37 and 1.46 Å and 1 N at 1.44 Å", "N4": "2 H at 1.03 Å (105° apart), 1 N at 1.44 Å and 1 Cu at 2.05 Å (N–N–Cu 112°)", "N5 and N6": "2 N at 1.30 to 1.36 Å (108 to 111° apart)", "H1, H2 and H5": "1 C at 1.09 Å", "H3": "1 N at 1.03 Å, facing 1 N at 2.32 Å (N–H···N 135°)", "H4": "1 N at 1.03 Å, facing 1 N at 2.07 Å (N–H···N 145°)"}, "shortest_distances_of_other_pairs_Å": {"Cu–C": 2.76}, "lowest_mixture_of_other_formulas": [{"formula": "C3H6N6", "space_group": "P2_1/c", "share_of_atoms": 0.741, "formation_energy_eV_per_atom": -0.23}, {"formula": "N2", "space_group": "P4_2/mnm", "share_of_atoms": 0.123, "formation_energy_eV_per_atom": -0.047, "structure_is_from": "the Materials Project"}, {"formula": "NH3", "space_group": "P2_13", "share_of_atoms": 0.099, "formation_energy_eV_per_atom": -0.365, "structure_is_from": "the Materials Project"}, {"formula": "Cu", "share_of_atoms": 0.037}], "energy_above_that_mixture_meV_per_atom": 300}, "measured": ["The calculation began from the structure of COD 4329115 (doi:10.1021/ic300242e).", "Measured: volume 8.77 Å³/atom (90 K, diffraction)."], "structure": {"cell": {"a": 6.148, "b": 9.767, "c": 7.637, "beta": 91.58}, "sites": [["Cu", "2a", 0, 0, 0], ["C", "4e", 0.0375, 0.2466, 0.6582], ["C", "4e", 0.252, 0.6103, 0.9762], ["N", "4e", 0.1565, 0.1514, 0.7404], ["N", "4e", 0.1491, 0.1371, 0.1405], ["N", "4e", 0.1773, 0.7376, 0.8953], ["N", "4e", 0.2465, 0.6402, 0.4861], ["N", "4e", 0.3508, 0.2138, 0.772], ["N", "4e", 0.3474, 0.1614, 0.2132], ["H", "4e", 0.1946, 0.5993, 0.1098], ["H", "4e", 0.1894, 0.5257, 0.8973], ["H", "4e", 0.3071, 0.6677, 0.6078], ["H", "4e", 0.3781, 0.6049, 0.4192], ["H", "4e", 0.4287, 0.6083, 0.9774]], "relaxed_in": "r²SCAN+rVV10", "before_relaxation": {"source": "a measured one from the Crystallography Open Database", "space_group": "P2_1/c", "cell": {"a": 6.264, "b": 9.689, "c": 7.814, "beta": 92.63}, "sites": [["Cu", "2a", 0, 0, 0], ["C", "4e", 0.0309, 0.2452, 0.662], ["C", "4e", 0.2588, 0.6103, 0.9706], ["N", "4e", 0.1428, 0.1478, 0.7454], ["N", "4e", 0.1452, 0.1411, 0.1386], ["N", "4e", 0.1848, 0.7387, 0.8886], ["N", "4e", 0.2472, 0.6381, 0.4841], ["N", "4e", 0.3406, 0.2067, 0.7725], ["N", "4e", 0.3428, 0.1685, 0.2096], ["H", "4e", 0.1976, 0.602, 0.0833], ["H", "4e", 0.2133, 0.5316, 0.8991], ["H", "4e", 0.3, 0.663, 0.584], ["H", "4e", 0.354, 0.608, 0.433], ["H", "4e", 0.4151, 0.6114, 0.9842]]}}, "notes_on_the_results": {"notes": ["DFT reaches this structure both by itself and after a learned potential has taken the relaxation's first steps. No distortion of lower symmetry was looked for, except any that an order of spins or orbitals brings, so the crystal may be unstable against one.", "Another state ties with parallel spins, which are shown by convention.", "The lowest orders that were compared lie within 1 meV per magnetic atom of each other, so in this method the crystal would order only below about 10 K, if at all, unless other pairs of spins couple more strongly.", "The strongest bonds, judged by their lengths, form separate CuC₄N₁₂H₁₀ groups, and the shortest contact between those is N–H at 2.07 Å. Between atoms other than H it is Cu–N at 2.67 Å.", "The relaxed crystal is itself among the listed phases, and the Materials Project or the COD lists a sample in its space group.", "The magnetic order is undecided, since the lowest states are too close to rank with confidence.", "The gap depends on the order: in r²SCAN+rVV10 and on the same k-points, another state, with opposed spins and no net moment, has a gap that is 0.12 eV wider.", "The band gap runs from the top of the valence bands at the zone-boundary point k = (0.5, 0, 0) in the majority spin to the bottom of the conduction bands at a point near k = (0.21, 0, −0.48) in the other. The least direct gap within one spin lies at the zone-boundary point k = (0.5, 0, 0). Here k is in the reciprocal axes of the conventional cell."]}, "run_times": {"relaxation_and_ground_state": ["The learned potential PET-MAD, first guess at the structure, which DFT may not use (54 atoms): 29 s on 4 vCPUs (AMD EPYC).", "r²SCAN+rVV10 single point, 10 runs (spin-polarised): from 9 s (54 atoms, 16 k-points, light settings) to 34 s (54 atoms, 24 k-points) on 16 vCPUs, summing to 2.7 min.", "r²SCAN+rVV10 single point (54 atoms, 12 k-points, light settings): 18 s on 4 vCPUs (Intel Xeon).", "r²SCAN+rVV10 relaxation, 6 runs (spin-polarised): from 21 s (54 atoms, 12 k-points, 12 steps) to 79 s (54 atoms, 24 k-points, 17 steps) on 16 vCPUs, summing to 4.2 min.", "r²SCAN+rVV10 single point with band energies, 2 runs (54 atoms, 96 k-points, spin-polarised): 47 s (bands at 49 k-points) and 84 s (bands at 76 k-points) on 16 vCPUs (Intel Xeon).", "Together these used 2.5 vCPU-hours."]}}